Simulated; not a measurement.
{"formula": "WO3", "space_group": "P6/mmm", "property": "infrared spectrum", "method": {"name": "r²SCAN, from the harmonic vibrations at Γ and the Born charges", "program": "dft", "known_error": "In our tests of r²SCAN on 200 measured infrared and Raman lines of 41 crystals, half of the frequencies were within 1.6% and nine in ten within 7%, soft ones worst, but no intensity was compared with a measurement."}, "notes": ["The lines are at their harmonic, transverse frequencies, and a negative one is imaginary. Stability away from Γ wasn't calculated. Intensities are areas, averaged over directions and for a mole of the formula as it's written. A relative one has the largest as 100, and is null where symmetry forbids the line. Brackets give the direction of the field that is absorbed. Only the main shares of the kinetic energy are given. A line with no motion named may still stretch bonds.", "The values leave out spin–orbit coupling."], "caution": "Some of these results are doubtful; see the notes after them.", "values": {"infrared_active_lines": 7, "strongest_line_cm-1": null, "as_calculated_for_the_unstable_structure": {"strongest_line_cm-1": null, "its_intensity_km_per_mol": null, "total_intensity_km_per_mol": 17573, "highest_polar_longitudinal_frequency_cm-1": 925, "lines": [{"frequency_cm-1": -313, "symmetry": "A2u (∥ c)", "relative_intensity": 62, "raman_active": false, "kinetic_energy": "O 79%, W 21%", "motion": "stretches W–O"}, {"frequency_cm-1": -250, "symmetry": "E1u (⊥ c)", "relative_intensity": 100, "raman_active": false, "kinetic_energy": "O 74%, W 26%", "motion": "stretches W–O"}, {"frequency_cm-1": -185, "symmetry": "B1u", "relative_intensity": null, "raman_active": false, "kinetic_energy": "W 56%, O 44%"}, {"frequency_cm-1": -171, "symmetry": "E2u", "relative_intensity": null, "raman_active": false, "kinetic_energy": "W 80%, O 20%"}, {"frequency_cm-1": 90, "symmetry": "B1u", "relative_intensity": null, "raman_active": false, "kinetic_energy": "O 56%, W 44%"}, {"frequency_cm-1": 148, "symmetry": "E2u", "relative_intensity": null, "raman_active": false, "kinetic_energy": "O 80%, W 20%"}, {"frequency_cm-1": 185, "symmetry": "E1u (⊥ c)", "relative_intensity": 0, "raman_active": false, "kinetic_energy": "W 50%, O 50%"}, {"frequency_cm-1": 231, "symmetry": "B2u", "relative_intensity": null, "raman_active": false, "kinetic_energy": "O 57%, W 43%"}, {"frequency_cm-1": 299, "symmetry": "E1u (⊥ c)", "relative_intensity": 1, "raman_active": false, "kinetic_energy": "O 99%"}, {"frequency_cm-1": 334, "symmetry": "E1g", "relative_intensity": null, "raman_active": true, "kinetic_energy": "O 100%"}, {"frequency_cm-1": 341, "symmetry": "E2g", "relative_intensity": null, "raman_active": true, "kinetic_energy": "O 100%"}, {"frequency_cm-1": 343, "symmetry": "B1g", "relative_intensity": null, "raman_active": false, "kinetic_energy": "O 100%"}, {"frequency_cm-1": 376, "symmetry": "B2u", "relative_intensity": null, "raman_active": false, "kinetic_energy": "W 52%, O 48%"}, {"frequency_cm-1": 407, "symmetry": "B2u", "relative_intensity": null, "raman_active": false, "kinetic_energy": "O 95%"}, {"frequency_cm-1": 411, "symmetry": "E1u (⊥ c)", "relative_intensity": 10, "raman_active": false, "kinetic_energy": "O 60%, W 40%"}, {"frequency_cm-1": 496, "symmetry": "A1g", "relative_intensity": null, "raman_active": true, "kinetic_energy": "O 100%"}, {"frequency_cm-1": 506, "symmetry": "E2u", "relative_intensity": null, "raman_active": false, "kinetic_energy": "O 100%", "motion": "stretches W–O"}, {"frequency_cm-1": 557, "symmetry": "B1u", "relative_intensity": null, "raman_active": false, "kinetic_energy": "O 100%", "motion": "stretches W–O"}, {"frequency_cm-1": 560, "symmetry": "E1u (⊥ c)", "relative_intensity": 34, "raman_active": false, "kinetic_energy": "O 97%", "motion": "stretches W–O"}, {"frequency_cm-1": 573, "symmetry": "A2u (∥ c)", "relative_intensity": 25, "raman_active": false, "kinetic_energy": "O 100%", "motion": "stretches W–O"}, {"frequency_cm-1": 675, "symmetry": "A2g", "relative_intensity": null, "raman_active": false, "kinetic_energy": "O 100%", "motion": "stretches W–O"}, {"frequency_cm-1": 988, "symmetry": "E2g", "relative_intensity": null, "raman_active": true, "kinetic_energy": "O 100%", "motion": "stretches W–O"}]}}, "structure": {"cell": {"a": 7.381, "c": 3.797}, "sites": [["W", "3f", 0.5, 0, 0], ["O", "3g", 0.5, 0, 0.5], ["O", "6l", 0.2142, 0.4284, 0]], "relaxed_in": "r²SCAN", "starting_structure": "a calculated one from the Materials Project"}, "ground_state": {"method": "r²SCAN", "program": "dft", "energy_above_hull_meV_per_atom": 48, "magnetic_order": "none"}, "notes_on_the_results": {"notes": ["By symmetry, the optical modes are A1g + E1g + 2E2g, seen in Raman spectra alone; 2A2u + 5E1u, seen in infrared spectra alone; and A2g + B1g + 3B1u + 3B2u + 3E2u, seen in neither.", "The mode at 250i cm⁻¹ would give the strongest line if its frequency were real. No line or strength counts as a value, since the structure is unstable.", "The Born charges, as means over directions and each element's atoms, are 11.90 for W and −3.97 for O.", "An imaginary frequency means that in r²SCAN the crystal would distort along that vibration. Moving the atoms along the vibration at 313i cm⁻¹ would lower the space group to P6mm.", "The remaining notes are on the crystal's structure and ground state.", "The crystal lies 48 meV per atom above another structure of this formula, a measured one (COD 2106293) in space group P-1.", "At its size, the gap in r²SCAN is typically 20 to 40% too narrow, by our tests, and can be under half the real one."]}, "run_times": {"this_property": ["r²SCAN DFPT Γ-point phonons, permittivity and Born charges with their ground state (12 atoms, 112 k-points, 396-point k-mesh for the density and further k-points of its own for the field's response): 42 s on 16 vCPUs (AMD EPYC)."]}}